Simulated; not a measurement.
{"material": "amorphous Ge₃₃Te₃₅Se₃₂", "family": "infrared chalcogenide glasses", "design": {"base": "Se", "second": "Ge", "second_percent": 33, "third": "Te", "third_percent": 35, "fourth": null, "fourth_percent": 0}, "nominal_atomic_percent": {"Ge": 33.0, "Se": 32.0, "Te": 35.0}, "method": "One cell of this glass, which learned potentials quenched from the melt and DFT then relaxed. One cell's values scatter about the glass's. The melts were cooled under a load, which was chosen to bring six trial glasses near their measured densities. So fast a quench leaves more disorder than a real glass has, and the composition may really crystallise or unmix. VASP then calculated the cells in r²SCAN+rVV10 at one k-point, without spin. A cell counts as relaxed if no force is over 0.15 eV/Å. A learned potential proposes how the ions follow a strain or a field, and directions in which it slides are pinned. That can leave one cell's modulus a fifth too high. The moduli are Voigt's averages, an upper bound. Neighbours are counted within 0.4 Å of the sum of their covalent radii but not across four-membered rings, and their means are over the atoms. The mean bond length averages each kind of bond's median. The formation energy is from the elements' crystals and molecules, whose runs had their own cutoff and k-meshes, with no correction. The electrons' responses are plain r²SCAN's. The spectrum is of independent electrons on a finer mesh, with the empty bands raised by HSE06's shift. Tauc's line is fitted where α is 100,000 to 400,000 per cm. The index is at 1550 nm, from that spectrum alone. The index leaves out the defects' absorption, below the Tauc gap or under 0.25 eV in r²SCAN. A nearly gapless cell's index can be a fifth from the others'.", "check_against_measurements": {"summary": "Against measurements on chalcogenide films and glasses, this method's mean error, and its root-mean-square error in a change, were: density 3% low and 4% (32 cases, and 1 with no value); Young's modulus 14% low and 20% (32 cases); index 7% high and 11% (18 cases); dielectric constant κ 4% high and 24% (8 cases, and 2 with no value); Tauc gap 22% low and 29% (27 cases). Over amorphous materials of all sorts, they were 1% high and 2% for 50 bond lengths, and 1% high and 13% for 53 coordination numbers. Between like materials the Tauc gap did no better than predicting no change. There were too few cases to judge dielectric constant κ. No formation energy or thermal conductivity was compared.", "properties": {"density": {"bar": "met", "least_change_taken_as_resolved": "10%"}, "Young's modulus": {"bar": "missed, with an error in a change of 20%, against a bar of 13% and 44% for predicting no change", "least_change_taken_as_resolved": "22%"}, "refractive index": {"bar": "missed, with an error in a change of 11%, against a bar of 3.5% and 22% for predicting no change", "least_change_taken_as_resolved": "13%"}, "mean bond length": {"bar": "missed, with an error in a change of 2.7% among films, against a bar of 2% and 22% for predicting no change", "least_change_taken_as_resolved": "4%"}, "mean coordination number": {"bar": "missed, with an error in a change of 13% (15% among films), against a bar of 10% and 69% for predicting no change", "least_change_taken_as_resolved": "17%"}}, "failed": {"Tauc gap, between like materials": "an error in a change of 29%, against a bar of 9% and 24% for predicting no change"}}, "atoms_in_the_cell": {"Ge": 33, "Se": 32, "Te": 35}, "density_g_per_cm3": 4.986, "youngs_modulus_gpa": 20.647, "mean_coordination": 2.72, "mean_bond_length_angstrom": 2.545, "formation_energy_ev_per_atom": -0.063, "static_dielectric_constant": 16.693, "refractive_index": 3.554, "tauc_gap_ev": 0.816, "bulk_modulus_gpa": 16.988, "shear_modulus_gpa": 7.957, "electronic_dielectric_constant": 11.361, "hse06_gap_between_levels_at_gamma_ev": 0.707, "failures": [], "structure_from_the_learned_potential": {"cubic_cell_side_angstrom": 14.614, "positions_angstrom": {"Ge": [[6.414, 1.629, 6.865], [11.181, 5.836, 11.262], [12.128, 0.571, 14.608], [2.669, 9.92, 11.026], [2.902, 11.385, 2.138], [3.999, 0.245, 2.887], [0.575, 13.752, 0.942], [3.707, 6.593, 12.203], [0.007, 4.871, 4.789], [5.447, 11.882, 11.53], [10.889, 11.8, 1.224], [9.377, 9.287, 6.442], [3.449, 5.355, 6.144], [1.673, 6.013, 7.914], [5.67, 2.082, 0.649], [5.87, 5.628, 10.303], [4.91, 11.367, 4.974], [3.992, 7.57, 2.525], [4.35, 14.4, 9.413], [1.104, 3.27, 1.724], [13.807, 11.526, 7.08], [9.037, 1.625, 4.814], [10.866, 4.486, 3.602], [10.387, 13.669, 6.884], [6.427, 8.457, 5.795], [12.964, 4.531, 8.395], [13.016, 11.328, 3.839], [14.205, 11.534, 1.594], [6.637, 5.404, 14.03], [14.548, 7.441, 10.656], [9.328, 11.22, 12.313], [0.671, 13.169, 9.779], [13.463, 3.713, 13.329]], "Se": [[11.608, 13.962, 2.012], [14.082, 14.362, 13.533], [7.461, 4.708, 11.851], [6.494, 5.003, 8.184], [13.879, 9.756, 5.438], [10.094, 11.157, 7.738], [7.124, 2.981, 5.067], [12.777, 2.504, 11.403], [6.364, 0.187, 1.816], [4.356, 11.858, 9.422], [12.64, 10.835, 14.573], [5.488, 7.834, 11.199], [10.852, 10.542, 3.239], [7.815, 7.934, 7.66], [12.279, 2.883, 0.626], [11.918, 6.687, 9.197], [7.478, 3.666, 0.779], [12.896, 6.034, 12.96], [10.824, 9.413, 11.926], [3.678, 4.786, 10.644], [1.407, 12.078, 7.748], [4.269, 5.428, 14.211], [1.956, 3.619, 5.199], [7.846, 10.107, 4.787], [7.513, 10.834, 10.832], [9.826, 2.475, 2.77], [1.788, 7.895, 12.568], [14.092, 6.148, 6.742], [4.205, 10.604, 13.021], [4.374, 9.404, 6.433], [1.28, 9.912, 1.212], [5.404, 14.311, 5.977]], "Te": [[2.326, 7.774, 4.687], [8.548, 11.46, 0.181], [2.249, 0.12, 11.076], [7.472, 7.76, 0.193], [5.977, 6.528, 4.076], [8.724, 13.697, 4.751], [9.893, 0.392, 13.268], [11.322, 6.108, 1.684], [11.29, 7.774, 5.564], [12.926, 13.409, 5.468], [6.566, 14.203, 12.103], [3.151, 13.455, 0.472], [0.55, 4.805, 9.993], [0.26, 1.768, 7.57], [9.471, 5.647, 5.515], [1.52, 8.485, 8.608], [2.3, 12.188, 4.498], [8.39, 1.111, 8.516], [13.253, 14.603, 8.924], [12.377, 10.716, 9.179], [12.809, 3.058, 4.564], [0.504, 0.829, 2.818], [3.007, 0.482, 7.033], [5.129, 10.105, 2.404], [0.007, 11.123, 11.265], [1.357, 3.343, 13.658], [0.296, 6.71, 3.002], [4.893, 1.664, 12.775], [10.799, 13.212, 11.442], [3.828, 3.008, 2.275], [8.573, 6.861, 2.53], [9.159, 7.384, 11.695], [10.484, 2.179, 6.969], [4.483, 2.978, 7.95], [10.377, 3.37, 11.371]]}}, "structure_relaxed_by_dft": {"cubic_cell_side_angstrom": 14.624, "positions_angstrom": {"Ge": [[6.444, 1.541, 6.916], [11.194, 5.865, 11.26], [12.074, 0.536, 14.555], [2.474, 9.952, 10.995], [2.952, 11.441, 2.079], [3.877, 0.261, 2.858], [0.509, 13.771, 0.895], [3.706, 6.589, 12.187], [0.168, 5.155, 4.948], [5.38, 11.808, 11.515], [10.885, 11.747, 1.15], [9.404, 9.224, 6.46], [3.552, 5.951, 6.031], [2.095, 5.873, 8.402], [5.67, 1.994, 0.631], [5.868, 5.559, 10.257], [4.98, 11.429, 4.929], [4.113, 7.599, 2.488], [4.253, 14.301, 9.296], [1.051, 3.31, 1.767], [13.813, 11.47, 7.059], [9.117, 1.588, 4.884], [11.042, 4.486, 3.657], [10.44, 13.699, 6.901], [6.426, 8.428, 5.854], [13.072, 4.794, 8.34], [13.025, 11.395, 3.796], [14.211, 11.529, 1.549], [6.566, 5.29, 14.04], [14.374, 7.438, 10.839], [9.292, 11.197, 12.225], [0.667, 13.239, 9.716], [13.398, 3.653, 13.329]], "Se": [[11.591, 13.911, 1.935], [14.038, 14.371, 13.467], [7.436, 4.645, 11.84], [6.468, 4.921, 8.126], [13.867, 9.768, 5.373], [10.085, 11.141, 7.718], [7.142, 2.874, 5.093], [12.773, 2.479, 11.349], [6.296, 0.121, 1.87], [4.106, 11.656, 9.498], [12.649, 10.729, 14.548], [5.468, 7.784, 11.101], [10.856, 10.579, 3.228], [7.821, 7.924, 7.719], [12.121, 2.869, 0.565], [12.015, 6.907, 9.289], [7.478, 3.558, 0.761], [12.883, 6.028, 13.0], [10.801, 9.387, 11.895], [3.625, 4.767, 10.617], [1.41, 11.997, 7.77], [4.181, 5.257, 14.137], [2.24, 4.025, 5.195], [7.892, 9.953, 4.744], [7.434, 10.77, 10.779], [10.03, 2.43, 2.893], [1.791, 7.894, 12.623], [14.45, 6.43, 6.963], [4.012, 10.448, 12.892], [4.404, 9.482, 6.432], [1.345, 9.949, 1.16], [5.51, 14.144, 6.113]], "Te": [[2.317, 8.027, 4.577], [8.542, 11.469, 0.082], [2.229, 0.194, 11.012], [7.217, 7.643, 0.302], [5.906, 6.411, 4.225], [8.818, 13.671, 4.749], [9.862, 0.382, 13.199], [11.327, 6.129, 1.695], [11.345, 7.744, 5.612], [13.025, 13.44, 5.522], [6.471, 14.148, 12.06], [3.115, 13.54, 0.414], [0.417, 4.854, 10.252], [0.429, 1.968, 7.656], [9.516, 5.608, 5.496], [1.587, 8.508, 8.814], [2.363, 12.232, 4.444], [8.408, 1.035, 8.596], [13.318, 0.097, 8.738], [12.339, 10.738, 9.14], [13.022, 3.256, 4.819], [0.356, 0.843, 2.781], [3.044, 0.394, 6.915], [5.218, 10.187, 2.313], [0.049, 11.213, 11.318], [1.289, 3.322, 13.71], [0.174, 6.897, 3.047], [4.823, 1.613, 12.777], [10.726, 13.219, 11.329], [3.806, 3.001, 2.195], [8.58, 6.74, 2.552], [9.145, 7.324, 11.834], [10.48, 2.188, 7.1], [4.465, 2.85, 7.934], [10.4, 3.407, 11.238]]}}, "run_times": ["melt and quench on a learned NEP in LAMMPS, and an anneal on PET-MAD-S 1.6, 6 runs (100 atoms): 703 to 890 s each on 4 vCPUs (AMD EPYC, Intel Xeon).", "r²SCAN+rVV10 relaxation in VASP, 6 runs (100 atoms): 306 to 1,236 s each on 16 vCPUs (AMD EPYC, Intel Xeon).", "r²SCAN response to a field in VASP, 4 runs (100 atoms): 1,524 to 3,375 s each on 16 vCPUs (AMD EPYC, Intel Xeon).", "r²SCAN+rVV10 force constants in VASP, 4 runs (100 atoms): 516 to 772 s each on 16 vCPUs (AMD EPYC, Intel Xeon).", "r²SCAN+rVV10 elastic constants in VASP, 6 runs (100 atoms): 632 to 1,698 s each on 16 vCPUs (AMD EPYC, Intel Xeon).", "HSE06 levels in VASP, 4 runs (100 atoms): 175 to 219 s each on 16 vCPUs (AMD EPYC, Intel Xeon).", "r²SCAN optical spectrum in VASP, 4 runs (100 atoms): 480 to 839 s each on 16 vCPUs (AMD EPYC, Intel Xeon)."]}